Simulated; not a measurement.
{"series": "Exchange of hydroxide, oxide or water for C₆H₆O₂, to give Hf(IV) with 1 × catecholate, at a net charge of q", "what_changes": "the net charge q, by protons", "about": "These values are gathered from the members' own records, and the series may have further members that aren't given here. A pair of members is compared in the methods that have both. The methods disagree on it if two put it in opposite orders, each by more than any stated margin, and it's otherwise too close to tell if one is within that margin. Signs are counted likewise. A percentage is null where the mean size is within the margin. Agreement between methods doesn't show that they're right.", "quantities": [{"quantity": "log₁₀ K of exchange, with 12 outer waters", "methods_and_checks": ["Single points in def2-TZVPD and SMD water, with any CCSD(T) in a local approximation (DLPNO) and near its basis limit, on B3LYP-D4's structures and vibrations of the lowest forms that a learned potential proposed, at 25 °C. Any CCSD(T) has ωB97M-V's outer waters. All methods share their arrangements, which scatter by about 6 kJ/mol a solute, so small differences between members may be chance. We found too few measured constants of this sort to check it. As a rough guide, this is the check of our binding constants. Against 553 binding constants that were measured, or follow from measured constants, ωB97M-V's values with 12 outer waters were 2.5 powers of ten off on average (50% of their mean size), with a mean error of +1.8."], "members": [{"member": "q = +2", "note": "[Hf(OH)₂(H₂O)₆]²⁺ + C₆H₆O₂ ⇌ [Hf(C₆H₄O₂)(H₂O)₆]²⁺ + 2 H₂O.", "ωB97M-V": 5.3, "PBE0-D3(BJ)": 7.0, "r²SCAN-D4": 5.4}, {"member": "q = 0", "note": "[Hf(OH)₄(H₂O)₂] + C₆H₆O₂ ⇌ [Hf(C₆H₄O₂)(OH)₂(H₂O)₂] + 2 H₂O.", "ωB97M-V": 6.0, "PBE0-D3(BJ)": 7.7, "r²SCAN-D4": 6.4, "CCSD(T)": 7.1}, {"member": "q = −2", "note": "[Hf(OH)₆]²⁻ + C₆H₆O₂ ⇌ [Hf(C₆H₄O₂)(OH)₄]²⁻ + 2 H₂O. Its record lists a doubt.", "ωB97M-V": 9.1, "PBE0-D3(BJ)": 10.4, "r²SCAN-D4": 9.7, "CCSD(T)": 10.5}], "agreement": {"margin": 0.5, "all methods": {"on_each_member's_sign": {"agree": 3, "disagree": 0}, "on_each_pair's_order": {"agree": 3, "disagree": 0}}, "PBE0-D3(BJ) against ωB97M-V": {"on_each_member's_sign": {"agree": 3, "disagree": 0}, "on_each_pair's_order": {"agree": 3, "disagree": 0}, "mean_difference": 1.57, "mean_absolute_difference_as_percent_of_the_mean_size": 23.0, "mean_absolute_difference_in_changes_between_members_as_percent_of_their_mean_size": 10.5}, "r²SCAN-D4 against ωB97M-V": {"on_each_member's_sign": {"agree": 3, "disagree": 0}, "on_each_pair's_order": {"agree": 3, "disagree": 0}, "mean_difference": 0.367, "mean_absolute_difference_as_percent_of_the_mean_size": 5.4, "mean_absolute_difference_in_changes_between_members_as_percent_of_their_mean_size": 13.2}, "CCSD(T) against ωB97M-V": {"on_each_member's_sign": {"agree": 2, "disagree": 0}, "on_each_pair's_order": {"agree": 1, "disagree": 0}, "mean_difference": 1.25, "mean_absolute_difference_as_percent_of_the_mean_size": 16.6, "mean_absolute_difference_in_changes_between_members_as_percent_of_their_mean_size": 9.7}}}, {"quantity": "log₁₀ K of exchange, with no outer waters", "methods_and_checks": ["Single points in def2-TZVPD and SMD water, with any CCSD(T) in a local approximation (DLPNO) and near its basis limit, on B3LYP-D4's structures and vibrations of the lowest forms that a learned potential proposed, at 25 °C. Each species' form was chosen by ωB97M-V, allowing for outer waters, and so needn't be its lowest without them, or in another method. We found too few measured constants of this sort to check it. As a rough guide, this is the check of our binding constants. Against 553 binding constants that were measured, or follow from measured constants, ωB97M-V's values with no outer waters were 9.3 powers of ten off on average (185% of their mean size), with a mean error of +9.3."], "members": [{"member": "q = +2", "note": "[Hf(OH)₂(H₂O)₆]²⁺ + C₆H₆O₂ ⇌ [Hf(C₆H₄O₂)(H₂O)₆]²⁺ + 2 H₂O.", "ωB97M-V": 4.8, "PBE0-D3(BJ)": 5.4, "r²SCAN-D4": 4.8, "LC-ωPBE-D3(BJ)": 5.5}, {"member": "q = 0", "note": "[Hf(OH)₄(H₂O)₂] + C₆H₆O₂ ⇌ [Hf(C₆H₄O₂)(OH)₂(H₂O)₂] + 2 H₂O.", "ωB97M-V": 5.6, "PBE0-D3(BJ)": 6.1, "r²SCAN-D4": 5.8, "LC-ωPBE-D3(BJ)": 6.1, "CCSD(T)": 6.8}, {"member": "q = −2", "note": "[Hf(OH)₆]²⁻ + C₆H₆O₂ ⇌ [Hf(C₆H₄O₂)(OH)₄]²⁻ + 2 H₂O. Its record lists a doubt.", "ωB97M-V": 11.4, "PBE0-D3(BJ)": 12.5, "r²SCAN-D4": 12.3, "LC-ωPBE-D3(BJ)": 11.8, "CCSD(T)": 12.8}], "agreement": {"margin": 0.5, "all methods": {"on_each_member's_sign": {"agree": 3, "disagree": 0}, "on_each_pair's_order": {"agree": 3, "disagree": 0}}, "PBE0-D3(BJ) against ωB97M-V": {"on_each_member's_sign": {"agree": 3, "disagree": 0}, "on_each_pair's_order": {"agree": 3, "disagree": 0}, "mean_difference": 0.733, "mean_absolute_difference_as_percent_of_the_mean_size": 10.1, "mean_absolute_difference_in_changes_between_members_as_percent_of_their_mean_size": 9.1}, "r²SCAN-D4 against ωB97M-V": {"on_each_member's_sign": {"agree": 3, "disagree": 0}, "on_each_pair's_order": {"agree": 3, "disagree": 0}, "mean_difference": 0.367, "mean_absolute_difference_as_percent_of_the_mean_size": 5.0, "mean_absolute_difference_in_changes_between_members_as_percent_of_their_mean_size": 13.6}, "LC-ωPBE-D3(BJ) against ωB97M-V": {"on_each_member's_sign": {"agree": 3, "disagree": 0}, "on_each_pair's_order": {"agree": 3, "disagree": 0}, "mean_difference": 0.533, "mean_absolute_difference_as_percent_of_the_mean_size": 7.3, "mean_absolute_difference_in_changes_between_members_as_percent_of_their_mean_size": 4.5}, "CCSD(T) against ωB97M-V": {"on_each_member's_sign": {"agree": 2, "disagree": 0}, "on_each_pair's_order": {"agree": 1, "disagree": 0}, "mean_difference": 1.3, "mean_absolute_difference_as_percent_of_the_mean_size": 15.3, "mean_absolute_difference_in_changes_between_members_as_percent_of_their_mean_size": 3.4}}}, {"quantity": "the product's shortest bond from the centre to that ligand, in Å", "methods_and_checks": ["B3LYP-D4 in C-PCM water, with no outer waters. Each species' form was chosen by ωB97M-V, allowing for outer waters, and so needn't be its lowest without them, or in another method."], "members": [{"member": "q = +2", "note": "In [Hf(C₆H₄O₂)(H₂O)₆]²⁺.", "B3LYP-D4": 2.058}, {"member": "q = 0", "note": "In [Hf(C₆H₄O₂)(OH)₂(H₂O)₂].", "B3LYP-D4": 2.082}, {"member": "q = −2", "note": "In [Hf(C₆H₄O₂)(OH)₄]²⁻.", "B3LYP-D4": 2.165}]}]}